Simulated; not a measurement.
{"formula": "Mg2Zr7", "space_group": "P-31m", "property": "plasma frequency and Fermi velocity", "method": {"name": "r²SCAN", "program": "The DFT code and BoltzTraP2 26.3.1", "known_error": "In our tests on 28 metals, its plasma frequencies missed the measured ones by 13% in the median and were mostly too high, most of all in the magnets Fe and FeSn, at 1.7 and 2.6 times the measured."}, "notes": ["BoltzTraP2 interpolated the bands from 1139 irreducible k-points. The sums over the Fermi surface are at 300 K, without spin–orbit coupling. The plasma frequency is Drude's, unscreened. All electrons are taken to have one mean free path λ, which isn't calculated. Correlations that make electrons heavier are left out.", "These are the figures of the magnetic order that is given, and can change much with that order.", "The remaining notes are on the crystal's structure and ground state.", "r²SCAN can give a metal moments that are too large, or that the real one lacks, and can choose the wrong order."], "values": {"plasma_frequency_eV": 2.39, "rms_fermi_velocity_1e5_m_per_s": 2.47, "resistivity_times_mean_free_path_1e-16_ohm_m2": 23.4, "lowest_plasma_frequency_eV": 1.73, "highest_plasma_frequency_eV": 2.66, "resistivity_times_mean_free_path_along_best_axis_1e-16_ohm_m2": 19.6, "resistivity_times_mean_free_path_along_worst_axis_1e-16_ohm_m2": 38.1}, "structure": {"cell": {"a": 5.599, "c": 7.765}, "sites": [["Mg", "2c", "1/3", "2/3", 0], ["Zr", "1a", 0, 0, 0], ["Zr", "6k", 0.3334, 0, 0.3383]], "relaxed_in": "r²SCAN", "starting_structure": "a calculated one from the Alexandria database"}, "ground_state": {"method": "r²SCAN", "program": "dft", "energy_above_hull_meV_per_atom": 109, "magnetic_order": "antiferromagnetic"}, "notes_on_the_results": {"notes": ["The plasma frequency is 2.66 eV in the ab plane and 1.73 along c, with a root mean square of 2.39. On their own k-mesh, these sums have 0.84 states per eV and atom at the Fermi level.", "The resistivity times λ is 19.6 × 10⁻¹⁶ Ω m² in the ab plane and 38.1 along c, with a harmonic mean of 23.4."]}, "run_times": {"this_property": ["r²SCAN single point with band energies, 11 runs (18 atoms, 324 k-points, spin-polarised): from 28 s (bands at 162 k-points) to 2.2 min (bands at 380 k-points) on 16 vCPUs, summing to 15 min.", "BoltzTraP2, band interpolation and Boltzmann transport, 5 runs (18 atoms, 26 bands): from 7 s (25 irreducible k-points) to 25 s (1,139 irreducible k-points) on 4 vCPUs (AMD EPYC), summing to 57 s.", "Together these used 4.1 vCPU-hours."]}}